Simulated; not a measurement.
{"formula": "FeSn2", "space_group": "Fddd", "property": "orbital make-up of the electronic states", "method": {"name": "r²SCAN, with Löwdin's projections of the states", "program": "our DFT code", "known_error": "In our tests on 61 crystals, our DFT code and VASP agreed within 0.05 eV on a centre and 1 point on a share nine times in ten, but another choice of orbitals often changes a share by 10 to 60% of itself, and typically moves a centre by 0.1 eV, or by 0.3 for an early metal's d and 0.7 for a metal's p."}, "notes": ["Our DFT code projects the states on free atoms' orbitals, made orthogonal by Löwdin's method, and our own script averages over energy, so counts and shares are approximate.", "A shell's centre is the mean energy of the middle 80% of its filled states, over all its element's atoms, and its marks are the means around their 10% and 90% points. Its count includes its share of the bonds, so a formally empty shell has one too.", "Energies are from the Fermi level, and states are counted down to −12 eV, or −17 for Sn 5s and Sn 5p. A shell may have gaps between its marks, so its centre is a mean and needn't be a level. Weight in a distant band can pull a mark far out, and the centre too.", "Densities of states are of both spins, and are converged to about 5%, except beside narrow peaks and in dips. Those at the Fermi level are averaged over about 0.1 eV, so beside a steep edge they take in its tail.", "The rest of the states lies in shells that aren't named, such as most elements' outer s, or in no orbital, as between the atoms. Most metals' empty p shells aren't projected on, so their neighbours' counts and shares take in part of that weight.", "These states are calculated without spin–orbit coupling, which would split Sn 5p.", "The remaining notes are on the crystal's structure and ground state.", "r²SCAN puts the magnetic metals Cr, Fe and Co too low in energy beside many of their compounds, so one that has been made can seem unstable, most of all where that element is among its competing phases. r²SCAN puts grey tin, the reference for Sn, about 0.1 eV per atom too far below white tin, the metal (against the real difference in Mehl et al., arXiv:2010.07168). So a metal's formation energy can be about 0.1 eV too high for each Sn atom, as our fit to measured intermetallics also finds, with a wide scatter. That changes its energy above the hull only where elemental Sn is a competing phase.", "r²SCAN can give a metal moments that are too large, or that the real one lacks, and can choose the wrong order."], "caution": "The crystal's structure or ground state is in some doubt; see the notes after the results.", "structure": {"origin_choice": 2, "cell": {"a": 5.414, "b": 9.308, "c": 18.752}, "sites": [["Fe", "16g", 0.125, 0.125, 0.2511], ["Sn", "16f", 0.125, 0.2909, 0.125], ["Sn", "16g", 0.125, 0.125, 0.5443]], "relaxed_in": "r²SCAN", "starting_structure": "a calculated one from the Alexandria database"}, "values": {"filled_shells": {"Fe 3d": {"electrons_per_atom": 6.8, "centre_eV": -2.65, "lower_mark_eV": -4.3, "upper_mark_eV": -0.7}, "Sn 5s": {"electrons_per_atom": 1.6, "centre_eV": -7.12, "lower_mark_eV": -10.6, "upper_mark_eV": -2.2}, "Sn 5p": {"electrons_per_atom": 2.6, "centre_eV": -3.7, "lower_mark_eV": -8.7, "upper_mark_eV": -0.8}}, "states_at_the_fermi_level_per_eV_per_atom": 0.4, "mean_states_per_eV_per_atom_in_ranges_from_the_fermi_level": {"−1.5 to 0 eV": 0.69, "−0.3 to 0 eV": 0.54, "0 to 0.3 eV": 0.43, "0 to 1.5 eV": 0.66}, "shares_at_the_fermi_level_percent": {"Sn 5p": 42, "Fe 3d": 41, "Sn 5s": 11, "the rest": 6}, "states_at_the_fermi_level_per_eV_per_atom_of_its_element": {"Fe 3d": 0.5, "Sn 5s": 0.064, "Sn 5p": 0.25}}, "ground_state": {"method": "r²SCAN", "program": "our DFT code", "energy_above_hull_meV_per_atom": 159, "magnetic_order": "ferromagnetic"}, "notes_on_the_results": {"notes": ["Within 1.5 eV of the Fermi level the density of states, per eV and atom and averaged over about 0.1 eV, is highest (1.24) at +1.40 eV. Within 1.5 eV of the Fermi level it is lowest (0.40) at +0.05 eV.", "The remaining notes are on the crystal's structure and ground state.", "Another structure of this formula, a measured one (COD 8102963) in space group I4/mcm, lies 34 meV per atom below the crystal."]}, "run_times": {"this_property": ["Our DFT code, r²SCAN single point with density of states (12 atoms, 8×8×8 k-mesh, 15×15×15 k-mesh for the density of states, spin-polarised): 2.3 min on 16 vCPUs (AMD EPYC)."]}}